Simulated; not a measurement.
{"formula": "Pu2H2IBr3", "space_group": "P3m1", "property": "Bader charges", "method": {"name": "r²SCAN+rVV10, with Bader's analysis of the density", "program": "our DFT code", "known_error": "In our tests on over 100 crystals, our DFT code's and VASP's mean charges of an element differed by 0.01 e in the median, and by about 0.3 e at most, in perchlorates, where our DFT code's match a calculation with all the electrons."}, "notes": ["Sites are numbered by element in the order of the structure's list, and are given only where an element's atoms differ by 0.05 e or more.", "A Bader charge is not an oxidation state: in a salt it's usually smaller, and in an alloy it also counts how the atoms share the space.", "Our own script averages the atoms' charges, and gives any maximum of the density on a bond between two like atoms of a non-metal or metalloid to those atoms.", "The values leave out spin–orbit coupling.", "The remaining notes are on the crystal's structure and ground state.", "A partly filled 5f shell has several states in r²SCAN, and a calculation can end in one that is up to 0.1 eV per atom above the lowest, with another gap and another ranking of the magnetic orders.", "r²SCAN puts the filled 5f levels of plutonium too high and the empty ones too low, so the real gap may be much wider than r²SCAN's, as it was by 1.5 to 2 eV in our tests of three dioxides. Spin–orbit coupling, which is left out, splits the 5f bands of plutonium, and may change the band gap markedly.", "r²SCAN+rVV10 can choose the wrong magnetic order, or give one to a crystal that really has none."], "caution": "The crystal's structure or ground state is in some doubt; see the notes after the results.", "structure": {"cell": {"a": 3.972, "c": 14.331}, "sites": [["Pu", "1a", 0, 0, 0], ["Pu", "1a", 0, 0, 0.4835], ["H", "1b", "1/3", "2/3", 0.485], ["H", "1c", "2/3", "1/3", 0.9971], ["I", "1b", "1/3", "2/3", 0.8472], ["Br", "1b", "1/3", "2/3", 0.1337], ["Br", "1c", "2/3", "1/3", 0.3493], ["Br", "1c", "2/3", "1/3", 0.618]], "relaxed_in": "r²SCAN+rVV10", "starting_structure": "a calculated one from the Open Quantum Materials Database"}, "values": {"mean_charges_e": {"Pu": 1.8, "H": -0.57, "I": -0.54, "Br": -0.64}, "charges_of_unlike_sites_e": {"Pu1": 1.76, "Pu2": 1.84}, "mean_basin_volumes_Å3": {"Pu": 19.6, "H": 7.4, "I": 40.0, "Br": 33.9}}, "ground_state": {"method": "r²SCAN+rVV10", "program": "our DFT code", "energy_above_hull_meV_per_atom": 3, "magnetic_order": "antiferromagnetic", "kind_of_order_is_decided_in_this_method": false}, "notes_on_the_results": {"notes": ["The remaining notes are on the crystal's structure and ground state.", "The ground state's moments on plutonium are the spins alone, without the orbital moments that spin–orbit coupling brings. The real moments on plutonium, and their order, may be quite different, or they may vanish.", "The magnetic order is undecided, since the lowest states are too close to rank with confidence.", "The gap depends on the order: in r²SCAN+rVV10 and on the same k-points, another state, with a net moment of 5.0 μB per formula unit, has a gap that is 0.18 eV narrower.", "In its magnetic order, a distortion shifts atoms by up to 0.02 Å, which is averaged out in the structure that is given."]}, "run_times": {"this_property": ["Our DFT code, r²SCAN+rVV10 single point with Bader charges (16 atoms, 144 k-points, spin-polarised): 9.0 min on 16 vCPUs (Intel Xeon)."]}}